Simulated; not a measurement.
{"formula": "NaTlNpTe3", "space_group": "P2_1/m", "property": "electric field gradients and quadrupole couplings", "method": {"name": "r²SCAN+rVV10", "program": "dft", "known_error": "In our tests on 74 crystals, none a known magnet or with a U, 83 quadrupole couplings lay typically 10% from the measured ones, but small ones can be far off, and in four salts with nearly degenerate d orbitals Fe's Mössbauer splittings were mostly 1.6 to 3 times too large."}, "notes": ["The gradients are for atoms at rest. Vzz is the tensor's principal value of largest size. A coupling is the size of eQVzz/h, for the isotope's tabulated quadrupole moment Q (Stone, IAEA, INDC(NDS)-0833, 2021). A site's number counts its element's sites in the structure's order.", "Spin–orbit coupling is left out, which can move the gradients at and beside Tl, Np and Te. In our tests it moved some heavy elements' by next to nothing, and Bi's in Bi₂Se₃ by over half.", "We haven't compared a gradient at Tl with measurement, so the known error doesn't cover it.", "The gradients are those of the magnetic state, whose order, uneven filling of the orbitals or slight distortion can give a site a gradient or an asymmetry that the structure's symmetry forbids. Where it makes a site's atoms differ, the largest is given. An NQR line leaves out the hyperfine field of that order, which would split it.", "The remaining notes are on the crystal's structure and ground state.", "A partly filled 5f shell has several states in r²SCAN, and a calculation can end in one that is up to 0.1 eV per atom above the lowest, with another gap and another ranking of the magnetic orders.", "The ground state's moments on neptunium are the spins alone, without the orbital moments that spin–orbit coupling brings. The real moments on neptunium, and their order, may be quite different, or they may vanish.", "The ground state leaves out spin–orbit coupling, which may narrow or close its gap.", "r²SCAN+rVV10 can choose the wrong magnetic order, or give one to a crystal that really has none."], "caution": "Some of these results are doubtful; see the notes after them.", "values": {"sites": {"Na": {"Vzz_1e21_V_per_m2": 0.131, "asymmetry": 0.28, "Vzz_axis": "at 75° to its shortest bond (to Te)", "isotope": "23Na", "quadrupole_coupling_size_MHz": 0.33, "highest_NQR_line_MHz": 0.167}, "Tl": {"Vzz_1e21_V_per_m2": -3.74, "asymmetry": 0.85}, "Np": {"Vzz_1e21_V_per_m2": null}, "Te1": {"Vzz_1e21_V_per_m2": 4.31, "asymmetry": 0.41}, "Te2": {"Vzz_1e21_V_per_m2": 6.03, "asymmetry": 0.71}, "Te3": {"Vzz_1e21_V_per_m2": 7.58, "asymmetry": 0.79}}}, "structure": {"cell": {"a": 8.374, "b": 4.477, "c": 10.783, "beta": 93.45}, "sites": [["Na", "2e", 0.2392, 0.25, 0.4907], ["Tl", "2e", 0.933, 0.25, 0.8364], ["Np", "2e", 0.5818, 0.25, 0.182], ["Te", "2e", 0.294, 0.25, 0.9884], ["Te", "2e", 0.5729, 0.25, 0.6736], ["Te", "2e", 0.8916, 0.25, 0.3306]], "relaxed_in": "r²SCAN+rVV10", "starting_structure": "a calculated one from the Alexandria database"}, "ground_state": {"method": "r²SCAN+rVV10", "program": "dft", "energy_above_hull_meV_per_atom": 59, "magnetic_order": "antiferromagnetic"}, "notes_on_the_results": {"notes": ["In 10²¹ V/m², Vzz comes out as +6.27 (asymmetry 0.15) at Np. That isn't given as a value, since the f shell may be partly filled, and this calculation can't be relied on for which of its orbitals are filled.", "Where the asymmetry is near 1, Vzz's sign and axis say little.", "The remaining notes are on the crystal's structure and ground state.", "Against the structure on which the magnetic orders were first compared, the lowest one's relaxation shifts atoms by up to 0.05 Å.", "In r²SCAN+rVV10, a gap as narrow as this crystal's is often half the real one, or less."]}, "run_times": {"this_property": ["r²SCAN+rVV10 single point with electric field gradients, 2 runs (24 atoms, 60 k-points, spin-polarised): 4.7 to 4.9 min each on 16 vCPUs (Intel Xeon)."]}}